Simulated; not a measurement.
{"material": "amorphous SiO₂/largely crystalline HfO₂ with an oxide layer of 50% P and 50% Tc", "family": "dipole layers between amorphous silica and largely crystalline hafnia", "design": {"dopant": "P", "codopant": "Tc", "share": 50}, "added_cations_1e14_per_cm2": {"P": 3.63, "Tc": 3.63}, "method": "Learned potentials made this structure. NEP89 quenched the two films, and PET-MAD relaxed them, and then, with every mass set to 25 u, melted the middle of the stack at 5000 K, held it at 3200 K for 4.5 ps, cooled it to 1400 K in 9 ps and then to 100 K, and relaxed it. r²SCAN at 500 eV (PAW, Γ point, dipole correction) then relaxed it for up to 12 steps, towards 0.12 eV/Å. Atoms tagged 0 stayed where the potentials put them, and those tagged 2 moved as one body. The undoped stacks' and crystalline oxides' values were calculated beforehand in the DFT code, with the same PAW files. A threshold shift is the vacuum step of a blank, which is the same stack with a layer of HfO₂, less this stack's. In trials with P alone, no chain of bonds joined the silica to the hafnia in 3 of 16 cells. The shift of such a cell is that of two separate faces with the oxide between them, and not of a bonded gate stack. In trials with Tc alone, no chain of bonds joined the silica to the hafnia in 8 of 11 cells. The shift of such a cell is that of two separate faces with the oxide between them, and not of a bonded gate stack.", "check_against_measurements": "This method missed its check: for six elements, differences between mean shifts were 0.32 V off, where 0.25 was allowed and predicting no change gives 0.44. That supports a large change's direction, and not its size. The other quantities are unchecked. No measured shift was compared for P. No measured shift was compared for Tc.", "limits": "There is no silicon channel, gate metal or fixed charge, and the layer was put at the interface by hand. The potentials have no explicit long-range electrostatics. PET-MAD's energies favour large dipoles more than r²SCAN's do, so it probably exaggerates differences between layers. The slab's free faces can set its gap. The melt's height is fixed by an assumed volume for each oxide, which the added thickness mostly repeats.", "note": "This is one small glass. Its step scatters from glass to glass by 0.6 to 1.2 V, depending on the layer, so only the mean of many is a prediction. A state's shares are as the DFT code divides it among the atoms, and another division would give other shares.", "zero_of_the_shifts": "The blank only adds HfO₂ to HfO₂, which should shift nothing, yet its vacuum step lies 0.26 ± 0.05 V from that of the stack with no layer, for an unknown cause. So the zero of these shifts is unsure by about that much, and those from the blank were mostly more negative than the measured ones.", "left_out_of_the_mean_because": "the gap was under 0.2 eV", "r2SCAN": {"vacuum_step_hafnia_less_silica_eV": -1.79, "slab_gap_eV": 0.03, "highest_filled_state_shares": {"Si": 0.01, "O": 0.96, "Hf": 0.0, "P": 0.03, "Tc": 0.0}, "lowest_empty_state_shares": {"Si": 0.0, "O": 0.47, "Hf": 0.02, "P": 0.01, "Tc": 0.5}, "threshold_shift_V": 0.542, "largest_force_left_eV_per_angstrom": 0.088, "dopants": {"P": {"effective_coordination_number": 3.9, "oxygen_bond_angstrom": 1.535, "share_of_its_oxygens_on_Si": 0.12, "share_of_its_oxygens_on_Hf": 0.69}, "Tc": {"effective_coordination_number": 3.82, "oxygen_bond_angstrom": 1.71, "share_of_its_oxygens_on_Si": 0.12, "share_of_its_oxygens_on_Hf": 0.25}}, "Si_O_Si_bridges": 46, "oxygens_on_one_Si": 4, "O_O_bonds": 0}, "structure_from_the_learned_potentials": {"cell_angstrom": [10.5, 10.5, 31.0], "elements": "Si O O O O O O Si O Si O O Si O Si Si O O O O O O O Si O Si Si Si O Si O O Si O Si O O O Si Si O O O O O O Si Si O O O O O O Si Si O O O O O Si Si O O O O Si O Si O Si Hf O O Hf O O Hf Hf Hf O O Hf O O Hf O O O O O O Hf Hf O O Hf O O O O O O O O Hf O O Hf O O Hf Hf O O Hf O O O O O O Hf O Hf O O O Hf O O O Hf Hf Hf Hf O O O O O Hf Hf P P O O O Tc Tc O O O O O O Tc Tc P O O O O O O O O O P O O O O O O", "tags": "11101010101011101001100101010110001111101001011000011100110100110100000121111222111222112121221211121112111222122122121122212111121221212121222211111111111111111111111111111111", "positions_angstrom": [[7.377, 4.159, 11.79], [2.355, 0.107, 11.034], [0.801, 4.762, 12.8], [4.388, 4.452, 5.942], [2.71, 8.016, 11.532], [7.135, 4.186, 5.875], [2.245, 2.759, 11.711], [8.097, 5.47, 6.251], [6.679, 2.752, 12.05], [2.338, 1.19, 5.687], [6.329, 1.402, 9.698], [5.652, 2.505, 7.32], [5.717, 7.489, 9.476], [7.112, 6.686, 9.624], [9.873, 5.485, 12.598], [0.326, 8.301, 8.312], [8.254, 8.691, 11.558], [5.387, 7.601, 7.92], [7.51, 8.94, 6.853], [6.651, 0.142, 12.043], [4.123, 6.306, 12.871], [2.685, 3.723, 7.655], [7.8, 0.941, 7.444], [1.505, 4.164, 11.449], [9.202, 10.196, 5.298], [6.063, 1.458, 11.307], [0.176, 9.542, 5.629], [3.434, 6.588, 11.4], [9.549, 5.746, 5.55], [3.072, 1.559, 10.966], [9.742, 6.546, 11.41], [5.148, 8.707, 5.658], [6.307, 1.23, 8.091], [0.181, 9.492, 7.244], [1.778, 9.127, 10.806], [6.465, 5.4, 12.323], [9.572, 8.163, 9.322], [4.561, 6.685, 10.253], [7.35, 5.225, 8.953], [5.132, 10.328, 5.914], [0.452, 2.184, 17.417], [1.743, 5.409, 5.714], [5.978, 4.854, 8.156], [2.524, 5.331, 10.985], [0.517, 6.892, 7.521], [3.459, 1.986, 9.436], [5.697, 6.566, 13.088], [0.481, 6.482, 5.947], [0.49, 7.967, 5.162], [2.345, 2.781, 5.229], [3.814, 0.568, 5.369], [5.956, 8.926, 10.187], [1.619, 8.687, 9.242], [0.273, 4.099, 10.382], [2.765, 4.144, 6.084], [6.256, 7.944, 6.589], [7.64, 4.281, 10.213], [6.014, 8.096, 12.668], [8.501, 5.274, 7.826], [4.496, 1.454, 11.688], [6.557, 0.323, 5.252], [7.849, 10.387, 6.182], [6.722, 9.114, 11.605], [1.016, 2.068, 9.381], [1.267, 0.123, 5.057], [9.424, 1.969, 10.784], [5.297, 0.058, 7.54], [2.272, 2.344, 8.4], [1.971, 1.234, 7.27], [5.749, 4.013, 6.766], [7.004, 6.656, 5.971], [9.584, 8.1, 10.939], [9.907, 2.148, 25.508], [7.212, 0.412, 22.246], [7.236, 4.1, 22.272], [8.206, 3.926, 20.505], [5.875, 9.283, 15.756], [3.509, 3.897, 25.934], [2.066, 7.396, 24.413], [4.657, 5.645, 25.5], [7.411, 7.335, 19.113], [2.013, 7.628, 22.341], [9.32, 6.666, 19.185], [9.905, 5.647, 25.516], [5.907, 5.646, 23.916], [5.949, 0.395, 25.882], [5.535, 1.768, 21.665], [6.962, 2.341, 20.207], [8.757, 7.398, 25.943], [9.737, 0.179, 15.732], [8.76, 0.404, 25.942], [9.454, 3.608, 18.808], [8.758, 3.896, 25.938], [4.655, 9.143, 25.506], [0.771, 9.253, 21.811], [0.656, 9.141, 23.931], [10.01, 0.087, 20.989], [2.968, 5.29, 17.188], [5.941, 0.132, 20.058], [0.7, 3.899, 25.881], [1.867, 3.604, 22.13], [9.994, 7.707, 21.33], [7.636, 8.913, 20.231], [3.184, 9.144, 24.119], [6.73, 7.31, 22.267], [8.782, 0.503, 18.357], [3.199, 3.745, 20.573], [8.436, 2.149, 24.119], [0.7, 0.397, 25.881], [7.322, 7.398, 24.409], [3.997, 4.029, 16.033], [3.508, 7.395, 25.933], [9.907, 9.147, 25.518], [5.805, 5.511, 21.858], [8.435, 9.15, 24.132], [3.181, 5.646, 24.117], [0.602, 2.067, 21.816], [0.663, 2.146, 23.925], [6.904, 5.602, 20.064], [9.222, 2.372, 21.282], [0.655, 5.65, 23.929], [3.187, 2.144, 24.124], [5.949, 3.902, 25.881], [8.125, 0.597, 20.378], [3.509, 0.394, 25.937], [6.059, 9.164, 21.769], [4.784, 3.61, 21.819], [3.792, 1.809, 20.281], [3.083, 7.021, 18.534], [7.323, 0.399, 24.414], [1.731, 0.499, 22.318], [8.434, 5.649, 24.128], [5.948, 7.392, 25.877], [3.937, 10.306, 19.927], [7.32, 3.899, 24.409], [2.848, 7.295, 20.617], [4.655, 2.146, 25.513], [4.605, 8.361, 20.636], [5.909, 2.152, 23.93], [3.599, 4.325, 18.724], [0.699, 7.398, 25.891], [5.91, 9.142, 23.924], [2.071, 3.895, 24.408], [2.072, 0.395, 24.41], [4.173, 7.838, 17.73], [10.108, 2.74, 9.716], [3.932, 5.711, 21.078], [5.378, 1.962, 17.572], [9.66, 5.21, 21.184], [4.421, 2.254, 16.21], [10.195, 0.486, 17.306], [5.567, 7.431, 18.235], [1.174, 2.815, 19.756], [7.785, 7.664, 17.014], [2.154, 9.28, 20.281], [0.788, 9.842, 17.829], [9.363, 4.995, 16.288], [10.416, 6.106, 15.609], [6.984, 8.067, 15.496], [10.172, 6.455, 20.477], [1.129, 4.487, 17.841], [1.133, 6.242, 20.079], [0.318, 8.981, 11.496], [8.178, 8.704, 14.529], [3.926, 7.138, 16.385], [2.992, 1.355, 16.363], [1.553, 5.535, 15.549], [9.452, 3.05, 8.43], [10.423, 7.516, 16.507], [0.411, 3.343, 18.512], [4.501, 0.06, 22.028], [5.266, 1.754, 14.851], [8.735, 4.365, 12.649], [3.956, 9.326, 17.997], [6.246, 6.598, 14.675], [9.756, 6.45, 13.966]]}, "structure_after_r2SCAN": {"cell_angstrom": [10.5, 10.5, 31.0], "elements": "Si O O O O O O Si O Si O O Si O Si Si O O O O O O O Si O Si Si Si O Si O O Si O Si O O O Si Si O O O O O O Si Si O O O O O O Si Si O O O O O Si Si O O O O Si O Si O Si Hf O O Hf O O Hf Hf Hf O O Hf O O Hf O O O O O O Hf Hf O O Hf O O O O O O O O Hf O O Hf O O Hf Hf O O Hf O O O O O O Hf O Hf O O O Hf O O O Hf Hf Hf Hf O O O O O Hf Hf P P O O O Tc Tc O O O O O O Tc Tc P O O O O O O O O O P O O O O O O", "tags": "11101010101011101001100101010110001111101001011000011100110100110100000121111222111222112121221211121112111222122122121122212111121221212121222211111111111111111111111111111111", "positions_angstrom": [[7.373, 4.14, 11.831], [2.367, 0.112, 11.043], [0.834, 4.747, 12.854], [4.388, 4.452, 5.942], [2.712, 8.011, 11.484], [7.135, 4.186, 5.875], [2.265, 2.757, 11.716], [8.097, 5.47, 6.251], [6.726, 2.702, 12.07], [2.338, 1.19, 5.687], [6.344, 1.372, 9.707], [5.652, 2.505, 7.32], [5.712, 7.461, 9.474], [7.116, 6.679, 9.625], [9.899, 5.46, 12.661], [0.326, 8.301, 8.312], [8.251, 8.628, 11.606], [5.387, 7.601, 7.92], [7.51, 8.94, 6.853], [6.641, 0.085, 12.069], [4.049, 6.266, 12.805], [2.685, 3.723, 7.655], [7.8, 0.941, 7.444], [1.494, 4.15, 11.475], [9.202, 10.196, 5.298], [6.094, 1.414, 11.317], [0.176, 9.542, 5.629], [3.396, 6.567, 11.33], [9.549, 5.746, 5.55], [3.098, 1.554, 10.974], [9.809, 6.561, 11.511], [5.148, 8.707, 5.658], [6.307, 1.23, 8.091], [0.181, 9.492, 7.244], [1.776, 9.139, 10.793], [6.443, 5.338, 12.446], [9.594, 8.13, 9.353], [4.547, 6.627, 10.214], [7.352, 5.214, 8.957], [5.132, 10.328, 5.914], [-0.131, 1.755, 17.968], [1.743, 5.409, 5.714], [5.978, 4.854, 8.156], [2.453, 5.328, 10.926], [0.517, 6.892, 7.521], [3.45, 1.98, 9.442], [5.6, 6.506, 13.12], [0.481, 6.482, 5.947], [0.49, 7.967, 5.162], [2.345, 2.781, 5.229], [3.814, 0.568, 5.369], [5.921, 8.862, 10.263], [1.62, 8.709, 9.231], [0.202, 4.054, 10.481], [2.765, 4.144, 6.084], [6.256, 7.944, 6.589], [7.601, 4.303, 10.257], [6.043, 8.016, 12.762], [8.501, 5.274, 7.826], [4.523, 1.448, 11.69], [6.557, 0.323, 5.252], [7.849, 10.387, 6.182], [6.714, 9.042, 11.666], [0.994, 2.115, 9.356], [1.267, 0.123, 5.057], [9.473, 1.865, 10.85], [5.297, 0.058, 7.54], [2.272, 2.344, 8.4], [1.971, 1.234, 7.27], [5.749, 4.013, 6.766], [7.004, 6.656, 5.971], [9.601, 8.091, 10.971], [9.301, 1.665, 26.071], [6.643, -0.06, 22.808], [6.663, 3.609, 22.815], [7.632, 3.45, 21.039], [5.4, 8.908, 16.278], [2.903, 3.414, 26.498], [1.461, 6.912, 24.976], [4.052, 5.162, 26.064], [6.893, 6.851, 19.657], [1.43, 7.148, 22.893], [8.82, 6.198, 19.678], [9.299, 5.164, 26.08], [5.301, 5.163, 24.479], [5.343, -0.088, 26.445], [4.963, 1.323, 22.238], [6.378, 1.87, 20.76], [8.152, 6.915, 26.506], [9.212, -0.228, 16.276], [8.155, -0.079, 26.506], [8.886, 3.246, 19.303], [8.152, 3.413, 26.501], [4.05, 8.66, 26.07], [0.183, 8.78, 22.371], [0.051, 8.657, 24.494], [9.416, -0.394, 21.568], [2.441, 4.867, 17.767], [5.366, -0.342, 20.63], [0.094, 3.416, 26.444], [1.287, 3.115, 22.693], [9.467, 7.215, 21.829], [7.074, 8.422, 20.784], [2.579, 8.661, 24.682], [6.146, 6.832, 22.834], [8.228, 0.061, 18.899], [2.616, 3.305, 21.148], [7.83, 1.665, 24.682], [0.095, -0.086, 26.444], [6.716, 6.914, 24.972], [3.4, 3.622, 16.526], [2.903, 6.912, 26.497], [9.302, 8.664, 26.081], [5.245, 5.035, 22.42], [7.829, 8.666, 24.695], [2.575, 5.163, 24.681], [0.019, 1.59, 22.391], [0.058, 1.663, 24.489], [6.365, 5.148, 20.62], [8.661, 1.897, 21.771], [0.049, 5.167, 24.492], [2.582, 1.661, 24.688], [5.344, 3.419, 26.444], [7.533, 0.115, 20.934], [2.904, -0.09, 26.5], [5.484, 8.688, 22.339], [4.193, 3.159, 22.402], [3.215, 1.369, 20.852], [2.542, 6.605, 19.071], [6.717, -0.085, 24.978], [1.15, 0.025, 22.877], [7.828, 5.165, 24.691], [5.343, 6.909, 26.44], [3.348, 9.858, 20.534], [6.714, 3.416, 24.972], [2.27, 6.833, 21.177], [4.05, 1.662, 26.077], [3.997, 7.924, 21.254], [5.304, 1.669, 24.494], [3.032, 3.882, 19.278], [0.093, 6.915, 26.454], [5.304, 8.658, 24.487], [1.465, 3.412, 24.972], [1.466, -0.089, 24.973], [3.671, 7.426, 18.323], [10.083, 2.702, 9.788], [3.386, 5.257, 21.615], [4.83, 1.455, 17.784], [9.088, 4.736, 21.707], [3.777, 1.837, 16.521], [9.652, 0.06, 17.856], [5.031, 7.054, 18.93], [0.599, 2.459, 20.274], [7.139, 7.05, 17.451], [1.56, 8.806, 20.842], [0.26, 9.444, 18.405], [8.901, 4.884, 16.354], [10.036, 5.994, 15.829], [6.48, 7.685, 15.95], [9.638, 5.957, 20.988], [0.563, 4.066, 18.269], [0.605, 5.698, 20.619], [0.324, 9.004, 11.5], [7.75, 8.378, 15.134], [3.556, 6.718, 16.971], [2.344, 0.958, 16.72], [1.127, 5.376, 16.061], [9.317, 3.012, 8.566], [9.872, 7.396, 16.721], [-0.156, 2.962, 19.019], [3.932, -0.377, 22.605], [4.497, 1.432, 15.06], [8.744, 4.356, 12.672], [3.416, 8.906, 18.576], [5.822, 6.438, 14.799], [9.727, 6.348, 14.095]]}, "run_times": ["melt and quench of 2 cells with the learned potential PET-MAD, 64 runs (176 atoms): 3,109 to 8,227 s each on 4 vCPUs (AMD EPYC, Intel Xeon).", "r²SCAN relaxation, 126 runs (176 atoms): 161 to 2,006 s each on 16 vCPUs (AMD EPYC, Intel Xeon).", "HSE06 single point, 3 runs (176 atoms): 823 to 1,023 s each on 16 vCPUs (AMD EPYC)."]}